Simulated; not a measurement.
{"formula": "NaMnBO3", "space_group": "C2/c", "property": "effective masses", "method": {"name": "r²SCAN+U without spin–orbit coupling or phonons, as the bare bands' conductivity masses, averaged over each edge's carriers at 300 K", "program": "The DFT code and BoltzTraP2 26.3.1"}, "notes": ["A carrier's mass is the harmonic mean over directions.", "The distance to the next band is the least at one k-point, among the states within 0.1 eV of the edge.", "The moments are held in their order, which a real crystal may have lost at 300 K. Another order, even of nearly the same energy, can halve or double a heavy mass.", "These masses can depend strongly on the U, and with the same U two codes differed by a quarter in one of our tests. Real carriers in such a crystal may hop as small polarons, which are left out.", "The remaining notes are on the crystal's structure and ground state.", "In our tests on oxides of divalent Mn or Ni, the gap in r²SCAN with a U was mostly too narrow, by up to 1.8 eV.", "r²SCAN+U can choose the wrong magnetic order, or give one to a crystal that really has none."], "caution": "Some of these results are doubtful; see the notes after them.", "values": {"electron_mass_mₑ": 0.51, "electron_masses_by_direction_mₑ": {"at 12° from [101]": 0.42, "along b": 0.56, "at 20° from [10−1]": 0.57}, "electron_density_of_states_mass_mₑ": 0.5, "effective_density_of_conduction_states_at_300_K_per_cm3": 9e+18, "distance_to_the_next_conduction_band_of_its_spin_eV": 1.38, "hole_mass_mₑ": 8.0, "hole_masses_by_direction_mₑ": {"along b": 5.1, "at 20° from the normal to the ab plane": 8.8, "at 20° from a": 15}, "hole_density_of_states_mass_mₑ": 7.4, "effective_density_of_valence_states_at_300_K_per_cm3": 5e+20, "distance_to_the_next_valence_band_of_its_spin_eV": 0.0}, "structure": {"cell": {"a": 5.081, "b": 8.997, "c": 5.775, "beta": 101.53}, "sites": [["Na", "4e", 0, 0.3351, 0.25], ["Mn", "4a", 0, 0, 0], ["B", "4e", 0, 0.6694, 0.25], ["O", "4e", 0, 0.8228, 0.25], ["O", "8f", 0.214, 0.406, 0.6933]], "relaxed_in": "r²SCAN+U (U = 1.7 eV on Mn)", "starting_structure": "a calculated one from the Materials Project"}, "ground_state": {"method": "r²SCAN+U", "program": "dft", "energy_above_hull_meV_per_atom": 16, "magnetic_order": "antiferromagnetic"}, "notes_on_the_results": {"notes": ["The magnetic cell is twice as large as the crystal's primitive cell. That folds the bands, so the next band can be the same one, brought from another wavevector."], "on_the_method": {"known_error": "We have no test on magnets or on bands as narrow as its holes', whose masses depend strongly on the functional and the U, and whose real carriers often hop as small polarons."}}, "run_times": {"this_property": ["r²SCAN+U single point with band energies, 5 runs (24 atoms, 168 k-points, spin-polarised): from 21 s (bands at 70 k-points) to 69 s (bands at 320 k-points) on 16 vCPUs (Intel Xeon), summing to 4.0 min.", "BoltzTraP2, band interpolation and Boltzmann transport (24 atoms, 10 bands, 583 irreducible k-points): 6 s on 4 vCPUs (AMD EPYC).", "Together these used 64 vCPU-minutes."]}}